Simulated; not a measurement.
{"formula": "LaSc2Mg", "space_group": "P4mm", "property": "magnetic moments under pressure", "method": {"name": "r²SCAN, from cells of slightly less and more volume with the shape and atoms relaxed, at 0 K", "program": "dft", "known_error": "In our tests of r²SCAN on three strongly magnetic metals, the net moment's fall with pressure was within 12% of the measured one in two of them, but three times too small in YFe₂, and in 29 crystals whose d ln m/d ln V was 1 or more, another meta-GGA found no magnetic order in half, and typically differed by a factor of two in the rest."}, "notes": ["The remaining notes are on the crystal's structure and ground state.", "r²SCAN can give a metal moments that are too large, or that the real one lacks, and can choose the wrong order."], "caution": "The crystal's structure or ground state is in some doubt; see the notes after the results.", "structure": {"cell": {"a": 3.439, "c": 9.383}, "sites": [["La", "1a", 0, 0, 0], ["Sc", "1a", 0, 0, 0.4919], ["Sc", "1b", 0.5, 0.5, 0.717], ["Mg", "1b", 0.5, 0.5, 0.2702]], "relaxed_in": "r²SCAN", "starting_structure": "a calculated one from the Alexandria database"}, "values": {"log_moment_slope_with_log_volume": 0.2, "hydrostatic_bulk_modulus_GPa": 42.6}, "ground_state": {"method": "r²SCAN", "program": "dft", "energy_above_hull_meV_per_atom": 72, "magnetic_order": "ferromagnetic", "kind_of_order_is_decided_in_this_method": false}, "notes_on_the_results": {"notes": ["With 2% less and more volume (steps of 0.02 in ln V), and the shape and atoms relaxed, in the same magnetic order, the pressure changes by +0.88 and −0.82 GPa, which is a bulk modulus of 42.6 GPa. Each 1% of volume changes a by 0.40% and c by 0.21%.", "The integral of the spin density's size, which is 0.43 μB per atom, changes by −0.33% when squeezed and by +0.47% when stretched, so d ln m/d ln V is 0.20. The net moment changes by −0.001 and +0.004 μB per formula unit.", "The remaining notes are on the crystal's structure and ground state.", "The magnetic order is undecided, since the lowest states are too close to rank with confidence."]}, "run_times": {"this_property": ["r²SCAN relaxation in a fixed cell, 5 runs (4 atoms, 1,960 k-points, spin-polarised): from 34 s (2 steps) to 1.7 min (3 steps) on 16 vCPUs (Intel Xeon), summing to 4.8 min."]}}